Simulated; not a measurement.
{"step": "Ru(MeCp)2* + O* → Ru(MeCp)* + cyclo[C(CH3)(O)CHCHCHCH]*", "abbreviations": {"MeCp": "methylcyclopentadienyl, C6H7"}, "face": "Ru(0001)", "about": "Part of a network of reactions for the thermal atomic layer deposition of Ru on itself. The slab was cut from the crystal at rev-vdW-DF2's lattice (a = 2.711, c = 4.276 Å), and is 6.4 Å thick, with its lowest 50% of atoms held. In rev-vdW-DF2's tests of this slab with Cl, CO and an adatom, a finer k-mesh than the energies' moved an energy of adsorption by up to 0.01 eV (0.5%), a wider cell (where the site was the same) by 0.01 eV (0.6%), and more held layers by 0.07 eV (3.3%), where the percentages are of those energies' mean size.", "method": "Plane-wave PAW DFT in our DFT code. rev-vdW-DF2 made the structures and vibrations, from starts that learned potentials proposed, and r²SCAN+rVV10, optB88-vdW and RPBE are single points on those structures. optB88-vdW is close kin to rev-vdW-DF2, so their agreement shows little, and RPBE has no dispersion, so it binds large fragments too weakly. A star marks what is adsorbed. Each fragment is alone in its cell on a clean face, where a film that grows is crowded and rough. Energies are electronic, with no zero-point energy unless they say so. The slab is Ru100, with its lowest 50 atoms held, in a cell of 1.59 nm² by 27.5 Å, with a dipole correction. Its k-mesh is 2×2 shifted for structures and 3×3 shifted for energies, which are extrapolated from a Gaussian smearing of 0.2 eV. Each energy had a search for lower electronic states. rev-vdW-DF2's also tested for a magnet, and the other methods have spin only where it found one. Wavenumbers are with the slab held still, so by the reduced mass the stretch of a bond to one of its atoms is too low, by up to about half where that atom is much the lighter. Reactants and products are each at their lowest found, and apart, from runs that aren't among those timed here. For a metal complex that any cycle doses, a whole silane, H2, O2, O3 and N2O, that is only among the forms in which it lands from the gas. Atoms count as bonded within 1.22 times the sum of their covalent radii plus 0.1 Å, and hollows of different stacking aren't told apart.", "search": "The learned potential PET-MAD began 64 scans, and refined the lowest. Another learned potential climbed from 32 copies of the lowest tops. DFT tried 4 of the lowest paths, and a lower one may exist. Moves between sites and conformers are taken to be faster than the step. One calculator jumped between all these structures, which is the likely cause of any warning on its trajectory's energy.", "known_errors": ["Against 15 barriers of small molecules on Ru, Rh, Ir and NiAl, derived from measurements (three are those of functionals that match molecular beams, one of them RPBE), the mean absolute error was 0.41 eV (46% of the mean size) in rev-vdW-DF2, 0.50 (55%) in r²SCAN+rVV10, 0.35 (39%) in optB88-vdW and 0.16 (18%) in RPBE. On average rev-vdW-DF2 put the 7 from the gas 0.56 eV (77%) too low, the 5 splittings on the surface 0.29 eV (31%) too low and the 3 recombinations 0.28 eV (22%) too high. In rev-vdW-DF2, 29 differences between them of over 0.2 eV (0.87 on average) were 58% off, and 86% had the right sign. So rev-vdW-DF2 missed our pass mark (0.2 eV and 25%, with differences under 50% off and 85% right in sign). RPBE met it. Trends between faces are barely tested. No measured case had a halogen, a precursor or a large ligand, or was on Mo or a silicide.", "In all 26 whole reactions that were checked against tabulated enthalpies (of metal halides, carbonyls and RuO₄), all four methods put the way from the gaseous precursor to the film too far uphill, by a mean 1.6 to 1.9 eV a molecule (47% to 57% of the mean size). Their spread doesn't show this error, and how it's shared among the steps is unknown.", "A random 162 steps were searched again on PET-MAD alone, about three times as hard and from another seed. In rev-vdW-DF2 its top was over 0.1 eV lower (about 14% of a typical barrier) in 24, and that much higher in 11. Only 10 of the lower ones were converged saddles that lead to the products, and those were at most 0.5 eV lower.", "As a test of the program alone, VASP made r²SCAN+rVV10 single points on the same structures for 1099 steps of smaller fragments without spin. Its barriers differed from our DFT code's by a mean 0.004 eV (0.6% of their mean size), and by at most 0.03."], "outcome": "On the lowest proposed path DFT couldn't converge this step's saddle, so the barrier is only an estimate, which may be too high or too low. The top is no stationary point: DFT relaxed it with its reacting coordinates held where PET-MAD's path was highest, and with springs on any other bond within the adsorbate that was about to part. Its distances from the slab were held too, as a first relaxation slid away from that point or was otherwise unsound. ", "reaction_energy_eV": {"rev-vdW-DF2": -0.83, "r²SCAN+rVV10": -0.84, "optB88-vdW": -0.84, "RPBE": -0.42, "range": "0.42 eV, 57% of their mean size (0.01 eV without RPBE)", "signs": "agree"}, "in_rev-vdW-DF2": {"apart": {"Ru(MeCp)2*": "C to 1 Ru (×2); C to 2 Ru; H to 1 Ru", "O*": "O to 3 Ru", "Ru(MeCp)*": "Ru to 3 Ru", "cyclo[C(CH3)(O)CHCHCHCH]*": "O to 1 Ru; C to 1 Ru (×3); C to 2 Ru"}, "at_the_top": {"bonds_to_the_slab_Å": {"C11–Ru(s)": [2.34], "O28–Ru(s)": [1.98, 2.0, 2.0]}, "own_bonds_Å": {"Ru1–C6": 2.35, "C2–C6": 1.5, "Ru1–C7": 2.31, "C6–C7": 1.44, "Ru1–C9": 2.35, "C7–C9": 1.43, "Ru1–C11": 2.44, "C9–C11": 1.45, "Ru1–C13": 2.35, "C6–C13": 1.43, "C11–C13": 1.45, "Ru1–C19": 2.19, "C15–C19": 1.49, "Ru1–C20": 2.16, "C19–C20": 1.44, "Ru1–C22": 2.18, "C20–C22": 1.43, "Ru1–C24": 2.22, "C22–C24": 1.44, "Ru1–C26": 2.22, "C19–C26": 1.44, "C24–C26": 1.43}, "bader_charge_e": -0.74, "bader_charges_e": {"Ru1": 0.58, "C2": 0.05, "C6": -0.05, "C7": -0.09, "C9": -0.14, "C11": -0.2, "C13": -0.14, "C15": 0.05, "C19": -0.07, "C20": -0.1, "C22": -0.1, "C24": -0.09, "C26": -0.1, "O28": -0.88}, "work_function_eV": {"clean": 5.29, "with_it": 4.17}, "d_band_centre_of_the_bonded_atoms_when_clean_eV": -1.46, "largest_move_of_a_slab_atom_Å": 0.12}}, "notes": ["Ru(MeCp)2* is taken as it lands from the gas, with no full bond from its Ru to the slab. A form with one may be much lower, and may be the one in which it lands on another face.", "Whatever has over nine atoms other than H is in a wider cell than the rest. Each energy is taken against its own cell's clean slab."], "run_times": ["a search for a fragment's poses with the learned potential PET-MAD (127 atoms): 1,724 s on 16 vCPUs (Intel Xeon).", "a search for a step's saddles with the learned potential PET-MAD (128 atoms): 8,824 s on 16 vCPUs (Intel Xeon).", "rev-vdW-DF2 search for a saddle and its ends in our DFT code, with the learned potential PET-MAD choosing the steps (128 atoms): 38,164 s on 16 vCPUs (Intel Xeon).", "rev-vdW-DF2 relaxation of a slab in our DFT code (100 atoms): 82 s on 16 vCPUs (AMD EPYC).", "rev-vdW-DF2 single point on a slab in our DFT code, with a search for lower electronic states, 3 runs (100 to 128 atoms): 43 to 1,062 s each on 16 vCPUs (AMD EPYC).", "r²SCAN+rVV10 single point on a slab in our DFT code, with a search for lower electronic states, 2 runs (100 to 128 atoms): 330 to 815 s each on 16 vCPUs (AMD EPYC, Intel Xeon).", "optB88-vdW single point on a slab in our DFT code, with a search for lower electronic states, 2 runs (100 to 128 atoms): 94 to 172 s each on 16 vCPUs (AMD EPYC).", "RPBE single point on a slab in our DFT code, with a search for lower electronic states, 2 runs (100 to 128 atoms): 73 to 164 s each on 16 vCPUs (AMD EPYC).", "searches for saddles and their ends with a learned potential, and not DFT (128 atoms): 32 s on one shared H100.", "rev-vdW-DF2 relaxation of a held top in our DFT code, with the learned potential PET-MAD choosing the steps (128 atoms): 662 s on 16 vCPUs (Intel Xeon).", "rev-vdW-DF2 force constants of an adsorbate by finite differences in our DFT code, 5 runs (128 atoms): 1,114 to 3,849 s each on 16 vCPUs (AMD EPYC, Intel Xeon)."]}